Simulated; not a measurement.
{"title": "Solution and diffusion of N in amorphous TiSi", "host": "amorphous TiSi", "guest": "N", "method": "Plane-wave PAW DFT in VASP 6.6.1, as means over periodic cells of 100 to 120 atoms that learned potentials quenched. The learned potential PET-MAD-S 1.6 mapped the guest's sites and hops. r²SCAN chose among them, and relaxed the lowest site and the highest saddle. PBEsol and RPBE are single points on those structures, scaled to their own volumes of the host, and may themselves prefer others. The searches, relaxations and vibrations used 400 eV, the k-point (¼, ¼, ¼), Gaussian smearing of 0.15 eV and, for most elements, cheaper PAW files. The final single points used 500 eV, a shifted 2×2×2 mesh and smearing of 0.1 eV, extrapolated to none, with the files N_GW_new, Si, Ti_sv. Atoms were moved without spin. r²SCAN's final run was repeated from starting moments for the glass alone, and for another structure if that or a rough test of its own gained over 0.01 eV. The lower counts, and the other methods have no spin. r²SCAN favours moments, so a few μB in a cell needn't mean that the real glass is magnetic. The potential's own forces on the glass alone were subtracted from it, and we added weak springs against the glass's rearrangements, which it puts too low. Sites and tops were ranked by DFT's single points, less the potential's estimate of their further relaxation, and it also chose the steps of DFT's relaxations. The highest saddle was converged on DFT's forces, has a negative curvature along its mode, and was relaxed to both sides. The energies of the other sites and tops are r²SCAN's single points at structures that the potential relaxed, and so are too high, and can lie over the converged saddle. The chain's neighbours and jumps are all the potential's, and its sample of places is spread evenly over the potential's ranking.", "lab_check": "This sort of case hasn't been checked against measurements. For H in metallic glasses, the same calculation mostly gave barriers that were too high, by 30 to 80%, and too low a D.", "known_errors": "Six cells with H, O or F were repeated in r²SCAN in four ways: on a 3×3×3 mesh, at 600 eV with more exact PAW files, relaxed on the final settings, and in a second program (our DFT code). The activation energy of diffusion moved by at most 0.08 eV or 6%, and the solution energy by at most 0.03 eV or 14% for H, and 0.11 eV or 3% for O and F. The search can err by more. A harder map, from another seed, changed neither energy in three cells with H. In six with O or F it left the solution energy alone, and changed the activation energy by −7 to +3%, or once by −13% through a fall of the glass's own. In three with Cl it moved the solution energy by −0.9 to +0.2 eV (up to 70%), and the activation energy by −8 to +39%. Relaxing four more sites in DFT gave a lower total energy in 2 of 12 cells with O or F, by 8 and 24% of the activation energy, perhaps through falls of the glass's own. No other guest had these tests. They came before a further search, with the guest in each host atom's place, which a cell names if it had it. Between the cells of one glass, the activation energy of diffusion has a standard deviation of about 15%. The solution energy's is 0.06 eV for H in alloys and 0.2 eV in nitrides and carbides (of a typical 0.4 eV), 0.2 to 0.3 eV for N, O and F (about 10%), 0.3 to 0.4 eV for B, C and Cl (35 to 50%), and 0.2, 0.45 and 0.7 eV for He, S and Ar (about 20%). Br's is 0.7 eV, as large as its typical value. A smaller difference between two hosts may be chance.", "the_host": {"cells": "3 periodic cells with no surface, chosen from four or five for a low energy and no strong Bragg peak, though so small a cell can be partly ordered or demixed. Learned potentials quenched them from the melt (NEP89, under 1 GPa, at about 2, 10 and 30 K/ps). The learned PET-MAD-S 1.6 annealed each briefly and kept whichever of 450 or more local disturbances, swaps of unlike atoms among them, lowered it, and r²SCAN relaxed it to about zero stress, in our DFT code, which also gave its density and modulus. Such a glass can still settle further, and a deposited film can be more porous, less pure or crystalline.", "atoms_in_a_cell": {"Si": 54, "Ti": 54}, "density_g_cm3": 4.21, "rough_bulk_modulus_GPa": 140.0}, "definitions": "The guest is one added, neutral atom in a cell of fixed size. No atom is taken out, so a slow reaction with the film could end lower. Its solution energy is that of the lowest site found, over the glass and one atom's share of N₂ gas, in the same method. The activation energy of permeation is that of the highest saddle on the lowest chain of hops found that repeats without end, in whichever direction is easiest, from the same zero, and can be negative. That of diffusion is the difference of the two. Both are for a dilute guest that has found the lowest site, with no pores, surfaces or other guests, and none of the three includes vibrations. A chain restores the glass once in each period, so any easier way that leaves it changed, as by trading places with its atoms, is missed. Sites at which the potential shows that the glass has had a fall of its own aren't used. Where DFT still finds that the glass's moves at the site or the saddle lower it without the guest, that energy counts from the lower glass. The guest's own damage can hide such a fall, and none is taken out of the total energies of the chain and the other places. Vibrations are the guest's own, harmonic, with the host held, and at the saddle the two highest count. All three can be real there, since the unstable mode also moves the host. A zero-point term is to be added to its energy. D can be off by several orders of magnitude, and by most when cold. It's the chain's mean squared jump times the quantum harmonic rate from the lowest site over the highest saddle, with no tunnelling, no other sites filled and no other saddles. Its mean over the cells is geometric. A partial volume comes from the rise in pressure and the host's rough bulk modulus, and so does the estimated change at a relaxed volume, which isn't included in any value. Neighbours are at most 15% farther than the nearest atom, or 28% once each distance is divided by the sum of the two covalent radii. atoms_near gives the x, y and z from the guest, in Å, of the atoms within 3.4 Å. Charges are Bader's.", "means_over_the_cells": {"solution_energy_eV": {"r²SCAN": -2.25, "PBEsol": -2.41, "RPBE": -1.61}, "activation_energy_of_permeation_eV": {"r²SCAN": 0.12, "PBEsol": -0.09, "RPBE": 0.54}, "activation_energy_of_diffusion_eV": {"r²SCAN": 2.37, "PBEsol": 2.33, "RPBE": 2.15}, "zero-point_terms_eV": {"r²SCAN": {"solution_energy": 0.02, "activation_energy_of_permeation": -0.01, "activation_energy_of_diffusion": -0.03}}, "log10_of_D_in_m²_per_s": {"25 °C": {"r²SCAN": -46.6, "PBEsol": -45.9, "RPBE": -43.0, "spread": 3.7}, "100 °C": {"r²SCAN": -38.6, "PBEsol": -38.0, "RPBE": -35.7, "spread": 2.9}, "400 °C": {"r²SCAN": -24.4, "PBEsol": -24.0, "RPBE": -22.7, "spread": 1.6}}, "log10_of_the_ideal_gas's_pressure_in_bar_that_half_fills_the_lowest_site": {"25 °C": {"r²SCAN": -67.4, "PBEsol": -72.8, "RPBE": -45.8, "spread": 27.0}, "100 °C": {"r²SCAN": -52.0, "PBEsol": -56.3, "RPBE": -34.8, "spread": 21.6}, "400 °C": {"r²SCAN": -24.9, "PBEsol": -27.3, "RPBE": -15.3, "spread": 12.0}}}, "methods_agree_on_the_sign_of": {"solution_energy": true, "activation_energy_of_permeation": false}, "methods'_spread_as_a_%_of_the_activation_energy_of_diffusion": 9, "by_cell": {"cell 1": {"search": "On the potential, 220 starts, 100 shakes of the lower sites and 512 rough paths gave sites at 187 places over 1 Å apart, and 79 saddles. No saddles were found to join 13 of the paths that were refined, which count by their highest points. In its further search for the lowest site, 540 starts had the guest in a host atom's place, and that atom in a hole beside it.", "solution_energy_eV": {"r²SCAN": -2.04, "PBEsol": -2.18, "RPBE": -1.42}, "activation_energy_of_permeation_eV": {"r²SCAN": 0.1, "PBEsol": -0.08, "RPBE": 0.5}, "activation_energy_of_diffusion_eV": {"r²SCAN": 2.14, "PBEsol": 2.1, "RPBE": 1.91}, "r²SCAN": {"lowest_site": {"neighbours_Å": "Si 1.86, Ti 2.00, Ti 2.09, Ti 2.14, Ti 2.17, Ti 2.45", "charge_e": -1.97, "cell's_moment_μB": {"with_the_guest": 0.0, "glass_alone": 0.0}, "wavenumbers_per_cm": "357, 524, 575", "partial_volume_Å³": 3.2, "estimated_change_at_a_relaxed_volume_eV": -0.01, "host's_largest_move_Å": "Si 0.24", "without_the_guest": "the glass relaxes back", "atoms_near": "Si 0.46 1.75 -0.41; Ti -1.92 0.40 -0.38; Ti 2.06 -0.16 0.29; Ti -0.35 -2.11 0.13; Ti -0.37 0.36 2.11; Ti 0.37 -0.02 -2.42; Si 1.56 -2.13 -1.54; Si -1.44 2.81 0.41; Si 1.06 -2.10 2.27; Si -2.66 -0.89 1.81"}, "highest_saddle": {"neighbours_Å": "Ti 1.93, Si 1.95, Si 2.01, Ti 2.02, Ti 2.04", "charge_e": -1.91, "cell's_moment_μB": {"with_the_guest": 0.0, "glass_alone": 0.0}, "wavenumbers_per_cm": "193, 442, 599", "partial_volume_Å³": 8.9, "estimated_change_at_a_relaxed_volume_eV": -0.04, "host's_largest_move_Å": "Ti 0.47", "without_the_guest": "the glass relaxes back", "atoms_near": "Ti 0.30 1.72 -0.83; Si -1.64 0.12 1.06; Si 1.73 -0.94 -0.40; Ti -0.63 -1.75 -0.79; Ti 0.86 -0.23 1.84; Si -0.90 -2.26 1.73; Si -1.66 0.76 -2.62; Si -1.07 3.05 0.77"}, "total_energies_over_the_lowest_site's_on_the_searches'_settings_eV": {"an_even_sample_of_the_places": [["1 Si, 4 Ti", 0.56], ["2 Si, 4 Ti", 0.94], ["2 Si, 4 Ti", 1.24], ["1 Si, 4 Ti", 1.29], ["1 Si, 4 Ti", 1.94], ["2 Si, 4 Ti", 1.73], ["2 Si, 3 Ti", 1.85], ["2 Si, 3 Ti", 1.92], ["2 Si, 3 Ti", 2.54], ["2 Si, 4 Ti", 2.53]], "one_period_of_the_chain": [{"from": "1 Si, 4 Ti", "site_eV": 1.14, "jump_Å": 1.9, "through": "2 Si, 3 Ti", "converged_saddle_eV": 2.14}, {"from": "1 Si, 4 Ti", "site_eV": 1.02, "jump_Å": 1.9, "through": "1 Si, 3 Ti", "top_eV": 1.98}, {"from": "1 Si, 4 Ti", "site_eV": 1.4, "jump_Å": 2.3, "through": "2 Si, 3 Ti", "top_eV": 1.99}, {"from": "1 Si, 5 Ti", "site_eV": 0.08, "jump_Å": 2.4, "through": "1 Si, 3 Ti", "rough_path's_top_eV": 2.04}, {"from": "1 Si, 5 Ti", "site_eV": 1.09, "jump_Å": 1.5, "through": "2 Si, 3 Ti", "top_eV": 2.19}, {"from": "2 Si, 3 Ti", "site_eV": 2.03, "jump_Å": 0.5, "through": "2 Si, 3 Ti", "top_eV": 2.14}, {"from": "2 Si, 3 Ti", "site_eV": 2.11, "jump_Å": 0.2, "through": "2 Si, 3 Ti", "top_eV": 2.05}, {"from": "2 Si, 3 Ti", "site_eV": 1.58, "jump_Å": 0.8, "through": "1 Si, 3 Ti", "top_eV": 1.71}, {"from": "1 Si, 4 Ti", "site_eV": 1.6, "jump_Å": 1.0, "through": "1 Si, 3 Ti", "top_eV": 1.61}, {"from": "2 Si, 3 Ti", "site_eV": 1.17, "jump_Å": 1.0, "through": "1 Si, 3 Ti", "rough_path's_top_eV": 1.42}, {"from": "2 Si, 4 Ti", "site_eV": 1.43, "jump_Å": 1.8, "through": "1 Si, 3 Ti", "rough_path's_top_eV": 1.86}, {"from": "1 Si, 4 Ti", "site_eV": 1.3, "jump_Å": 0.3, "through": "1 Si, 4 Ti", "top_eV": 1.36}, {"from": "1 Si, 5 Ti", "site_eV": 0.94, "jump_Å": 0.4, "through": "5 Ti", "top_eV": 1.17}, {"from": "5 Ti", "site_eV": 1.19, "jump_Å": 0.3, "through": "1 Si, 5 Ti", "top_eV": 1.34}, {"from": "1 Si, 5 Ti", "site_eV": 1.36, "jump_Å": 2.1, "through": "1 Si, 4 Ti", "top_eV": 1.69}, {"from": "2 Si, 4 Ti", "site_eV": 1.1, "jump_Å": 0.1, "through": "2 Si, 4 Ti", "top_eV": 1.17}, {"from": "2 Si, 4 Ti", "site_eV": 1.05, "jump_Å": 2.1, "through": "1 Si, 3 Ti", "rough_path's_top_eV": 2.03}, {"from": "1 Si, 4 Ti", "site_eV": 1.28, "jump_Å": 2.3, "through": "1 Si, 3 Ti", "rough_path's_top_eV": 1.8}, {"from": "1 Si, 5 Ti", "site_eV": 0.24, "jump_Å": 0.1, "saddle": "none on the potential"}, {"from": "1 Si, 5 Ti", "site_eV": 0.45, "jump_Å": 0.1, "through": "1 Si, 5 Ti", "top_eV": 0.75}, {"from": "1 Si, 5 Ti", "site_eV": 0.36, "jump_Å": 1.0, "through": "1 Si, 5 Ti", "rough_path's_top_eV": 1.05}, {"from": "1 Si, 5 Ti", "site_eV": 0.86, "jump_Å": 2.1, "through": "2 Si, 3 Ti", "top_eV": 1.51}, {"from": "2 Si, 4 Ti", "site_eV": 1.23, "jump_Å": 1.3, "through": "4 Ti", "top_eV": 1.88}, {"from": "1 Si, 4 Ti", "site_eV": 1.73, "jump_Å": 1.0, "through": "1 Si, 3 Ti", "top_eV": 2.03}]}}}, "cell 2": {"search": "On the potential, 220 starts, 100 shakes of the lower sites and 719 rough paths gave sites at 197 places over 1 Å apart, and 64 saddles. No saddles were found to join 19 of the paths that were refined, which count by their highest points. In its further search for the lowest site, 540 starts had the guest in a host atom's place, and that atom in a hole beside it.", "solution_energy_eV": {"r²SCAN": -2.34, "PBEsol": -2.41, "RPBE": -1.66}, "activation_energy_of_permeation_eV": {"r²SCAN": 0.04, "PBEsol": -0.16, "RPBE": 0.51}, "activation_energy_of_diffusion_eV": {"r²SCAN": 2.38, "PBEsol": 2.25, "RPBE": 2.17}, "r²SCAN": {"lowest_site": {"neighbours_Å": "Si 1.80, Ti 2.06, Ti 2.07, Ti 2.19, Ti 2.19, Ti 2.35", "charge_e": -2.04, "cell's_moment_μB": {"with_the_guest": 0.0, "glass_alone": 0.0}, "wavenumbers_per_cm": "350, 488, 642", "partial_volume_Å³": 2.2, "estimated_change_at_a_relaxed_volume_eV": -0.01, "host's_largest_move_Å": "Si 0.75", "without_the_guest": "the glass relaxes back", "atoms_near": "Si -0.61 0.78 -1.50; Ti 1.18 -1.35 1.00; Ti 0.72 1.64 1.03; Ti -1.02 -1.76 -0.81; Ti -1.25 0.07 1.80; Ti 1.89 -0.04 -1.40; Si -3.10 1.06 0.29; Si 1.26 -2.52 -1.70; Si 0.97 0.25 3.19"}, "highest_saddle": {"neighbours_Å": "Si 1.77, Ti 2.00, Ti 2.04, Ti 2.16, Ti 2.34", "charge_e": -1.93, "cell's_moment_μB": {"with_the_guest": 0.0, "glass_alone": 0.0}, "wavenumbers_per_cm": "210, 480, 657", "partial_volume_Å³": 4.8, "estimated_change_at_a_relaxed_volume_eV": -0.01, "host's_largest_move_Å": "Si 0.60", "without_the_guest": "the glass relaxes back", "atoms_near": "Si 0.79 -1.18 -1.06; Ti -1.98 -0.13 0.30; Ti 0.45 0.50 1.92; Ti 1.47 1.49 -0.54; Ti -0.55 0.60 -2.19; Ti -0.35 -2.49 0.70; Si -1.11 2.41 0.06; Ti 2.39 -1.42 0.89; Si -1.28 -1.25 2.69"}, "total_energies_over_the_lowest_site's_on_the_searches'_settings_eV": {"an_even_sample_of_the_places": [["1 Si, 4 Ti", 0.86], ["1 Si, 4 Ti", 1.22], ["2 Si, 3 Ti", 1.53], ["2 Si, 3 Ti", 1.82], ["1 Si, 4 Ti", 1.67], ["1 Si, 4 Ti", 1.84], ["2 Si, 3 Ti", 2.24], ["2 Si, 4 Ti", 2.15], ["1 Si, 4 Ti", 2.58], ["2 Si, 3 Ti", 2.99]], "one_period_of_the_chain": [{"from": "2 Si, 4 Ti", "site_eV": 1.29, "jump_Å": 1.5, "through": "1 Si, 4 Ti", "converged_saddle_eV": 2.28}, {"from": "1 Si, 5 Ti", "site_eV": 1.56, "jump_Å": 0.6, "through": "1 Si, 4 Ti", "top_eV": 1.73}, {"from": "1 Si, 4 Ti", "site_eV": 1.76, "jump_Å": 1.5, "through": "1 Si, 4 Ti", "top_eV": 1.8}, {"from": "1 Si, 4 Ti", "site_eV": 1.23, "jump_Å": 1.1, "saddle": "none on the potential"}, {"from": "5 Ti", "site_eV": 1.8, "jump_Å": 1.3, "through": "4 Ti", "top_eV": 1.91}, {"from": "1 Si, 5 Ti", "site_eV": 1.06, "jump_Å": 1.8, "through": "1 Si, 3 Ti", "top_eV": 2.05}, {"from": "1 Si, 3 Ti", "site_eV": 2.12, "jump_Å": 1.8, "through": "1 Si, 3 Ti", "top_eV": 2.1}, {"from": "1 Si, 4 Ti", "site_eV": 1.11, "jump_Å": 0.1, "through": "1 Si, 4 Ti", "top_eV": 1.46}, {"from": "1 Si, 4 Ti", "site_eV": 1.31, "jump_Å": 2.5, "through": "1 Si, 3 Ti", "rough_path's_top_eV": 1.79}, {"from": "1 Si, 4 Ti", "site_eV": 1.11, "jump_Å": 1.1, "through": "1 Si, 3 Ti", "top_eV": 1.41}, {"from": "1 Si, 4 Ti", "site_eV": 1.29, "jump_Å": 1.0, "through": "1 Si, 4 Ti", "top_eV": 1.58}, {"from": "1 Si, 5 Ti", "site_eV": 1.24, "jump_Å": 1.7, "through": "1 Si, 3 Ti", "rough_path's_top_eV": 1.97}, {"from": "1 Si, 5 Ti", "site_eV": 0.86, "jump_Å": 0.3, "saddle": "none on the potential"}, {"from": "1 Si, 4 Ti", "site_eV": 1.17, "jump_Å": 1.6, "through": "1 Si, 3 Ti", "top_eV": 2.05}, {"from": "1 Si, 4 Ti", "site_eV": 1.32, "jump_Å": 0.1, "through": "1 Si, 4 Ti", "top_eV": 1.54}, {"from": "1 Si, 4 Ti", "site_eV": 1.0, "jump_Å": 0.9, "through": "1 Si, 3 Ti", "top_eV": 1.5}, {"from": "1 Si, 4 Ti", "site_eV": 1.43, "jump_Å": 0.0, "through": "1 Si, 4 Ti", "top_eV": 1.44}, {"from": "1 Si, 4 Ti", "site_eV": 1.44, "jump_Å": 2.1, "through": "2 Si, 3 Ti", "top_eV": 2.22}, {"from": "1 Si, 4 Ti", "site_eV": 1.2, "jump_Å": 0.2, "through": "1 Si, 4 Ti", "top_eV": 1.23}, {"from": "1 Si, 4 Ti", "site_eV": 1.14, "jump_Å": 0.3, "saddle": "none on the potential"}, {"from": "1 Si, 5 Ti", "site_eV": 1.2, "jump_Å": 0.7, "through": "1 Si, 4 Ti", "top_eV": 1.23}, {"from": "1 Si, 4 Ti", "site_eV": 0.92, "jump_Å": 1.5, "through": "5 Ti", "rough_path's_top_eV": 1.57}, {"from": "5 Ti", "site_eV": 1.37, "jump_Å": 0.6, "through": "4 Ti", "top_eV": 1.4}, {"from": "4 Ti", "site_eV": 1.38, "jump_Å": 1.1, "through": "4 Ti", "rough_path's_top_eV": 1.53}, {"from": "1 Si, 4 Ti", "site_eV": 0.92, "jump_Å": 0.5, "through": "1 Si, 4 Ti", "top_eV": 1.03}, {"from": "1 Si, 5 Ti", "site_eV": 1.03, "jump_Å": 1.8, "through": "4 Ti", "rough_path's_top_eV": 1.66}, {"from": "1 Si, 4 Ti", "site_eV": 1.6, "jump_Å": 1.7, "through": "1 Si, 3 Ti", "top_eV": 1.65}, {"from": "1 Si, 5 Ti", "site_eV": 0.1, "jump_Å": 1.7, "through": "1 Si, 4 Ti", "top_eV": 1.91}]}}}, "cell 3": {"search": "On the potential, 220 starts, 100 shakes of the lower sites and 775 rough paths gave sites at 184 places over 1 Å apart, and 103 saddles. No saddles were found to join 17 of the paths that were refined, which count by their highest points. In its further search for the lowest site, 540 starts had the guest in a host atom's place, and that atom in a hole beside it.", "solution_energy_eV": {"r²SCAN": -2.38, "PBEsol": -2.65, "RPBE": -1.76}, "activation_energy_of_permeation_eV": {"r²SCAN": 0.21, "PBEsol": -0.02, "RPBE": 0.62}, "activation_energy_of_diffusion_eV": {"r²SCAN": 2.59, "PBEsol": 2.62, "RPBE": 2.38}, "r²SCAN": {"lowest_site": {"neighbours_Å": "Si 1.85, Ti 2.08, Ti 2.09, Ti 2.10, Ti 2.14, Ti 2.16", "charge_e": -2.02, "cell's_moment_μB": {"with_the_guest": 0.0, "glass_alone": 0.0}, "wavenumbers_per_cm": "489, 509, 557", "partial_volume_Å³": 1.5, "estimated_change_at_a_relaxed_volume_eV": 0.0, "host's_largest_move_Å": "Ti 0.36", "without_the_guest": "the glass relaxes back", "atoms_near": "Si 1.22 -1.30 -0.50; Ti -0.21 -0.56 1.99; Ti -1.67 1.25 0.04; Ti 1.67 1.14 0.58; Ti 0.58 0.89 -1.86; Ti -1.25 -1.67 -0.57; Si -1.83 -0.02 -2.52; Si 0.01 2.68 1.95; Si 0.49 -3.14 1.09"}, "highest_saddle": {"neighbours_Å": "Si 1.81, Si 1.89, Ti 2.03, Ti 2.07, Ti 2.24", "charge_e": -2.14, "cell's_moment_μB": {"with_the_guest": 0.0, "glass_alone": 0.0}, "wavenumbers_per_cm": "209, 434, 604", "partial_volume_Å³": 6.5, "estimated_change_at_a_relaxed_volume_eV": -0.02, "host's_largest_move_Å": "Si 0.59", "without_the_guest": "the glass relaxes back", "atoms_near": "Si -0.58 0.51 1.64; Si -1.44 1.01 -0.68; Ti 0.62 -0.21 -1.92; Ti 1.00 -1.63 0.79; Ti 1.72 1.24 0.74; Ti -2.62 -1.25 0.55; Si -0.23 -2.76 -1.29; Si 3.08 -0.54 -0.65; Ti -0.36 3.12 0.72; Si -1.85 -1.03 -2.52; Si 2.28 1.69 -1.74"}, "total_energies_over_the_lowest_site's_on_the_searches'_settings_eV": {"an_even_sample_of_the_places": [["1 Si, 4 Ti", 0.8], ["1 Si, 4 Ti", 1.4], ["2 Si, 4 Ti", 1.71], ["2 Si, 3 Ti", 1.81], ["2 Si, 3 Ti", 2.16], ["2 Si, 4 Ti", 2.34], ["2 Si, 3 Ti", 2.18], ["2 Si, 3 Ti", 2.35], ["2 Si, 3 Ti", 2.62], ["2 Si, 2 Ti", 3.14]], "one_period_of_the_chain": [{"from": "2 Si, 3 Ti", "site_eV": 2.67, "jump_Å": 0.6, "through": "2 Si, 3 Ti", "converged_saddle_eV": 2.57}, {"from": "1 Si, 4 Ti", "site_eV": 2.16, "jump_Å": 0.7, "through": "2 Si, 3 Ti", "top_eV": 2.51}, {"from": "2 Si, 3 Ti", "site_eV": 2.36, "jump_Å": 0.5, "through": "1 Si, 3 Ti", "top_eV": 2.45}, {"from": "2 Si, 3 Ti", "site_eV": 2.39, "jump_Å": 1.2, "through": "2 Si, 3 Ti", "top_eV": 2.28}, {"from": "1 Si, 3 Ti", "site_eV": 1.97, "jump_Å": 2.3, "through": "3 Ti", "rough_path's_top_eV": 2.41}, {"from": "2 Si, 3 Ti", "site_eV": 1.83, "jump_Å": 1.9, "through": "2 Si, 4 Ti", "top_eV": 1.98}, {"from": "1 Si, 4 Ti", "site_eV": 1.01, "jump_Å": 1.8, "through": "3 Ti", "top_eV": 1.93}, {"from": "1 Si, 3 Ti", "site_eV": 1.04, "jump_Å": 0.3, "through": "1 Si, 3 Ti", "top_eV": 1.24}, {"from": "1 Si, 4 Ti", "site_eV": 1.27, "jump_Å": 1.7, "through": "1 Si, 3 Ti", "top_eV": 2.48}, {"from": "2 Si, 3 Ti", "site_eV": 2.14, "jump_Å": 1.5, "through": "1 Si, 3 Ti", "top_eV": 2.4}, {"from": "1 Si, 3 Ti", "site_eV": 2.0, "jump_Å": 1.6, "through": "2 Si, 3 Ti", "top_eV": 2.39}, {"from": "1 Si, 4 Ti", "site_eV": 1.37, "jump_Å": 1.7, "through": "1 Si, 3 Ti", "top_eV": 2.6}, {"from": "1 Si, 4 Ti", "site_eV": 2.05, "jump_Å": 0.6, "through": "2 Si, 5 Ti", "top_eV": 2.21}, {"from": "1 Si, 5 Ti", "site_eV": 2.14, "jump_Å": 0.6, "through": "1 Si, 4 Ti", "top_eV": 2.15}, {"from": "1 Si, 4 Ti", "site_eV": 2.11, "jump_Å": 0.4, "through": "1 Si, 4 Ti", "top_eV": 2.22}, {"from": "2 Si, 4 Ti", "site_eV": 2.2, "jump_Å": 1.7, "through": "1 Si, 3 Ti", "top_eV": 2.46}, {"from": "1 Si, 5 Ti", "site_eV": 1.69, "jump_Å": 1.6, "through": "1 Si, 4 Ti", "top_eV": 2.36}, {"from": "1 Si, 4 Ti", "site_eV": 1.9, "jump_Å": 0.2, "through": "1 Si, 4 Ti", "top_eV": 2.42}, {"from": "1 Si, 4 Ti", "site_eV": 1.81, "jump_Å": 1.6, "through": "1 Si, 4 Ti", "top_eV": 2.25}, {"from": "1 Si, 4 Ti", "site_eV": 1.74, "jump_Å": 1.0, "through": "2 Si, 3 Ti", "top_eV": 2.32}, {"from": "2 Si, 3 Ti", "site_eV": 2.31, "jump_Å": 0.9, "through": "1 Si, 3 Ti", "top_eV": 2.22}, {"from": "1 Si, 3 Ti", "site_eV": 2.2, "jump_Å": 1.3, "through": "1 Si, 3 Ti", "top_eV": 2.33}, {"from": "1 Si, 4 Ti", "site_eV": 2.3, "jump_Å": 0.3, "through": "1 Si, 3 Ti", "top_eV": 2.26}, {"from": "2 Si, 4 Ti", "site_eV": 2.16, "jump_Å": 1.0, "through": "2 Si, 4 Ti", "top_eV": 2.24}, {"from": "2 Si, 4 Ti", "site_eV": 1.82, "jump_Å": 1.8, "saddle": "none on the potential"}]}}}}, "doubts": ["Some of these results are doubtful; see the notes after them."], "notes_on_the_results": {"doubts": ["In cell 3, the motion across the highest saddle is chiefly that of the host's atoms, so the guest's own vibrations give a poor prefactor."]}, "run_times": ["r²SCAN relaxation of the glass alone, in VASP, 3 runs (108 atoms): 544 to 946 s each on 16 vCPUs (AMD EPYC).", "a map of the guest's sites and hops on the learned potential PET-MAD-S 1.6, 3 runs (109 atoms): 4,769 to 7,105 s each on 32 vCPUs (AMD EPYC, Intel Xeon).", "r²SCAN single points, relaxations and vibrations at the guest's sites, in VASP, 6 runs (109 atoms): 820 to 3,911 s each on 32 vCPUs (AMD EPYC, Intel Xeon).", "final r²SCAN single point without spin, in VASP, 10 runs (108 to 109 atoms): 1,022 to 2,002 s each on 32 vCPUs (AMD EPYC, Intel Xeon).", "final r²SCAN single point with spin, in VASP, 3 runs (108 atoms): 2,447 to 4,019 s each on 32 vCPUs (AMD EPYC, Intel Xeon).", "r²SCAN single points with and without spin, in VASP, 7 runs (109 atoms): 752 to 1,097 s each on 16 vCPUs (AMD EPYC, Intel Xeon).", "final PBEsol single point without spin, in VASP, 10 runs (108 to 109 atoms): 243 to 563 s each on 32 vCPUs (AMD EPYC, Intel Xeon).", "final RPBE single point without spin, in VASP, 10 runs (108 to 109 atoms): 379 to 639 s each on 32 vCPUs (AMD EPYC, Intel Xeon).", "r²SCAN relaxation of the glass with its guest taken out, in VASP, 11 runs (108 atoms): 505 to 1,498 s each on 16 vCPUs (AMD EPYC, Intel Xeon).", "r²SCAN single points, saddles and vibrations along the guest's chains of hops, in VASP, 3 runs (109 atoms): 6,090 to 11,596 s each on 32 vCPUs (AMD EPYC, Intel Xeon).", "the guest in the host's atoms' places, on the learned potential PET-MAD-S 1.6, 3 runs (109 atoms): 728 to 1,158 s each on 32 vCPUs (AMD EPYC, Intel Xeon).", "r²SCAN single points of the guest's gas or crystal, in VASP (2 atoms): 238 s on 16 vCPUs (Intel Xeon).", "PBEsol single points of the guest's gas or crystal, in VASP (2 atoms): 214 s on 16 vCPUs (AMD EPYC).", "RPBE single points of the guest's gas or crystal, in VASP (2 atoms): 328 s on 16 vCPUs (AMD EPYC)."]}